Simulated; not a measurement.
{"formula": "Bi3TaO7", "space_group": "P-1", "property": "point defect", "of": {"defect": "interstitial Bi"}, "method": {"name": "HSE06 supercell at one k-point, with the atoms held where r²SCAN left them after a search in PBEsol, and corrected for its size", "program": "VASP 6.6.1, with our DFT code for the band gap and the permittivities, and pydefect 0.10.1 for the correction"}, "notes": ["Charges from +3 to −1 were calculated, in a supercell of 66 atoms whose images lie 10.0 Å apart. There, at one mean-value k-point, away from Γ, VASP relaxed 19 defect structures with PBEsol, and then, with r²SCAN, the best at each charge that the defect held. A relaxation stops, often at its first step in the second functional, once it is predicted to gain under 4 meV more in the first or 8 meV in the second, and that gain is counted. One that runs out of steps may have up to 50 meV left. The size correction (after Kumagai and Oba) uses a static permittivity of 40 to 120 by axis.", "Only its likeliest places were calculated, so a lower one may have been missed. Only the nearest neighbours are listed, so longer bonds may be left out.", "In such a compound of Bi and Ta, HSE06's gap may be too wide as well as too narrow, and the levels' depths err with it.", "The remaining notes are on the crystal's structure and ground state.", "With spin–orbit coupling a gap in r²SCAN is usually too narrow, so it needn't be nearer the real one than the gap without."], "caution": "Some of these results are doubtful; see the notes after them.", "values": {"host_band_gap_eV": 3.73, "stable_charges": [3, 1, -1], "further_charges_may_be_stable": true, "transition_levels": [{"charges": "+3/+1", "above_valence_band_eV": 2.49, "below_conduction_band_eV": 1.23}, {"charges": "+1/-1", "above_valence_band_eV": 2.7, "below_conduction_band_eV": 1.03}]}, "structure": {"cell": {"a": 6.668, "b": 6.979, "c": 7.626, "alpha": 73.2, "beta": 88.99, "gamma": 75.71}, "sites": [["Bi", "2i", 0.2596, 0.4903, 0.3798], ["Bi", "2i", 0.267, 0.5361, 0.8718], ["Bi", "2i", 0.4866, 0.0135, 0.7562], ["Ta", "1a", 0, 0, 0], ["Ta", "1b", 0, 0, 0.5], ["O", "2i", 0.0894, 0.9333, 0.7672], ["O", "2i", 0.1055, 0.6987, 0.1249], ["O", "2i", 0.1008, 0.6979, 0.5294], ["O", "2i", 0.2748, 0.0418, 0.4347], ["O", "2i", 0.2743, 0.0522, 0.0319], ["O", "2i", 0.4734, 0.3346, 0.1298], ["O", "2i", 0.4743, 0.3807, 0.689]], "relaxed_in": "r²SCAN", "starting_structure": "a guess, made by putting other elements into another crystal's structure, and relaxing or resizing it with learned potentials"}, "ground_state": {"method": "r²SCAN", "program": "our DFT code", "energy_above_hull_meV_per_atom": 0, "magnetic_order": "none"}, "notes_on_the_results": {"notes": ["VASP then ran HSE06 on five of the defect's structures and on the perfect cell, with the atoms held. Those are the states that were stable in r²SCAN or might become so, and the hybrid hasn't tested any other charge. The valence-band top is the perfect cell's highest level, moved by r²SCAN's step from its k-point to the true top, and the gap of 3.7 eV is HSE06's by our DFT code. These values leave out spin–orbit coupling, which narrows the ground state's gap by 0.37 eV.", "As the Fermi level rises through the gap, the defect's charge goes from +3 to +1, then −1. (+3/+1) lies 2.49 eV above the valence-band top and 1.23 eV below the conduction-band bottom. It takes more than one electron at once (negative U), and there the charge +2 lies 0.46 eV higher. (+1/−1) lies 2.70 eV above the valence-band top and 1.03 eV below the conduction-band bottom. It takes more than one electron at once (negative U), and there the charge 0 lies 0.43 eV higher.", "Counting from the valence-band top, the study from r²SCAN's energies, in the same gap, has (+3/+1) at 2.47 eV; (+1/−1) at 2.70 eV.", "At a charge of +3, it has 5 O at 2.16 to 2.55 Å. At a charge of +1, it has 4 O at 2.22 to 2.47 Å, and one Bi atom has moved 1.0 Å away from it. At a charge of −1, it has 3 O at 2.26 to 2.73 Å, and one Bi atom has moved 1.1 Å away from it.", "At a charge of −1 at least one starting structure didn't settle, or rearranged the whole cell, and is left out. The search stops at a charge of +3, though the defect has more electrons to lose. So a level may be missing where the Fermi level is low.", "The remaining notes are on the crystal's structure and ground state.", "Learned potentials relaxed some other structures of this formula and put them higher, and DFT didn't calculate them, so one may still be lower.", "Without spin–orbit coupling, a wide gap in r²SCAN of an oxide of Bi is typically within about 10% of the measured edge of absorption."], "on_the_method": {"known_error": "This sort of defect wasn't checked systematically, but donors' levels deeper than 0.1 eV were 0.3 eV from measured ones on average, and anion vacancies' 0.5 eV."}}, "run_times": {"this_property": ["Our DFT code, r²SCAN single point (22 atoms, 36 k-points): 19 s on 4 vCPUs (AMD EPYC).", "Our DFT code, HSE06 single point with band energies (22 atoms, 18 k-points, bands at 5 k-points): 1.8 min on 16 vCPUs (AMD EPYC).", "Our DFT code, r²SCAN single point with band energies (22 atoms, 75 k-points, bands at 4 k-points): 15 s on 16 vCPUs (Intel Xeon).", "Our DFT code, r²SCAN DFPT Γ-point phonons, permittivity and Born charges with their ground state (22 atoms, 36 k-points, further k-points of its own for the field's response): 92 s on 16 vCPUs (AMD EPYC).", "Our DFT code, r²SCAN DFPT Γ-point phonons with their ground state (22 atoms, 120 k-points): 3.4 min on 16 vCPUs (AMD EPYC).", "pydefect, finite-size charge corrections, 26 runs: 2 to 4 s each on 4 vCPUs (Intel Xeon), summing to 62 s.", "Its runs, timed or not, include those on the perfect crystal, and the semilocal search for the defect's structures."]}}